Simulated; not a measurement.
{"formula": "RaLaCoIrO6", "space_group": "P1", "property": "band gap", "method": {"name": "HSE06, without phonons or spin–orbit coupling", "program": "dft", "known_error": "In our tests on 44 magnetic insulators of 3d metals, HSE06 missed the measured gap, mostly an edge of absorption, by 0.7 eV on average, and was usually too wide."}, "notes": ["Whether the gap is direct is judged in the zone of the magnetic cell, which is twice as large as the crystal's primitive cell and folds its bands.", "HSE06 with spin–orbit coupling isn't set up here for magnets.", "Spin–orbit coupling, which is left out, may change this gap.", "An atomic sphere holds only a third to three quarters of a 4d or 5d ion's spin.", "The remaining notes are on the crystal's structure and ground state.", "Nearly all the compounds of Ra from which the hull is built are copies of like elements' compounds, so a missing competing phase is likelier than usual.", "The ground state's two gaps alone don't show whether spin–orbit coupling has inverted the bands.", "The magnetic orders were compared without spin–orbit coupling, which is strong on Ir, and can change which is lowest.", "r²SCAN+U can choose the wrong magnetic order, or give one to a crystal that really has none."], "caution": "Some of these results are doubtful; see the notes after them.", "values": {"band_gap_eV": 1.23, "gap_type": "indirect, but nearly direct", "least_direct_gap_eV": 1.25, "band_gap_with_spin_orbit_eV": null, "sizes_of_the_largest_moments_within_atomic_spheres_μB": {"Co": 2.62, "Ir": 0.86, "O": 0.16}}, "structure": {"cell": {"a": 5.695, "b": 5.677, "c": 5.695, "alpha": 90.46, "beta": 119.45, "gamma": 119.74}, "sites": [["Ra", "1a", 0, 0, 0], ["La", "1a", 0.9969, 0.5044, 0.4929], ["Co", "1a", 0.499, 0.2497, 0.7515], ["Ir", "1a", 0.4983, 0.7447, 0.2531], ["O", "1a", 0.0165, 0.5149, 0.0473], ["O", "1a", 0.4248, 0.5125, 0.9218], ["O", "1a", 0.5432, 0.4806, 0.4762], ["O", "1a", 0.4935, 0.9525, 0.5287], ["O", "1a", 0.5296, 0.0412, 0.0629], ["O", "1a", 0.9777, 0.9495, 0.4747]], "relaxed_in": "r²SCAN+U (U = 2.3 eV on Co)", "starting_structure": "a guess, made by putting other elements into another crystal's structure, with its cell estimated from like compounds, by learned potentials and a fit to DFT's volumes"}, "ground_state": {"method": "r²SCAN+U", "program": "dft", "energy_above_hull_meV_per_atom": 59, "band_gap_eV": 0.16, "band_gap_with_spin_orbit_eV": 0.23, "magnetic_order": "antiferromagnetic"}, "notes_on_the_results": {"notes": ["HSE06 can hold up moments and open a false gap in a compound of a 4d or 5d metal that is really a metal, as many ruthenates and molybdates are."]}, "run_times": {"this_property": ["HSE06 single point with band energies, 2 runs (20 atoms, 32 k-points, spin-polarised): 61 s (bands at 1 k-point) and 70 s (bands at 7 k-points) on 32 vCPUs (AMD EPYC)."]}}